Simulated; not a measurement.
{"material": "ZnO with Si on 2.08% of the cation sites and compensating vacancies on 2.08% of the cation sites, stress-free", "series": ["ZnO with 1 X on cation sites and 1 cation vacancy, in a cell of 48 formula units, stress-free: the element X changes", "ZnO with n Si on cation sites and n cation vacancies, in a cell of 48 formula units, stress-free: the number n changes"], "method": "Plane-wave PAW DFT in our DFT code, with static nuclei, in a neutral periodic cell of 48 formula units, Zn46SiO48. Structures were searched with the learned potential PET-MAD, which also proposed the steps, and relaxed on r²SCAN+rVV10's forces at the k-point (¼, ¼, ¼). Values in r²SCAN, PBEsol and LDA are each relaxed again in that functional, on its own lattice, and HSE06's are single points on the r²SCAN+rVV10 structures. Energies, gaps and charges are taken on four k-points that include Γ, after a search for lower electronic states, which also tries spin in the main method, and in the others if the gap is narrow. A gap is between the last filled and the first empty level there, a defect's included. The smooth cutoff is centred at 570 eV, or 510 eV in HSE06. The cell's size and c/a are free, and it keeps its hexagonal or cubic shape. The cations are in one fixed quasi-random arrangement. Coordinations are Hoppe's effective ones, with their weighted bond lengths. PET-MAD tried each compensating vacancy or guest anion on each site in turn, separately in each stress-free phase. The layered structure is the wurtzite's own cell, relaxed with each column's mean buckling held at zero, so it needn't be a minimum. Rock salt and zinc blende have a quasi-random arrangement of their own. Two cells' levels are lined up by the mean electrostatic potential at their O atoms. There is no vibrational, surface or interface energy.", "known_errors": ["The checks against measurements give mean differences, for r²SCAN+rVV10 unless another method is named. Our marks were set beforehand. A value's is in brackets, and changes between compositions or stresses have to be within 50% of their size, with 80% going the right way.", "The lattice constant a, against AlScN and GaScN films: 0.8% off on 13 values (mark 1%); the changes are 31% off; 9 of 9 go the right way. This met our marks.", "The ratio c/a, against AlScN, AlBN, GaScN and ZnMgO films: 0.9% off on 20 values (mark 1.5%); the changes are 33% off; 12 of 12 go the right way. This met our marks.", "The HSE06 gap, against AlScN, AlBN, AlYN and ZnMgO films: 12% off on 13 values (mark 10%); the changes are 39% off; 7 of 8 go the right way. This missed our marks.", "The dopant's share past which rock salt is lower than wurtzite, against where it first appears in films: 33% off on 4 values (mark 25%). This missed our marks. It's 49% against 35 to 40% in AlScN, 37% against 58% in ZnMgO, and 19% against 30% in AlCrN.", "Other dopants weren't checked, nor the effects of vacancies or strain.", "VASP's r²SCAN+rVV10 differs by 1% on 7 energies (of 339 meV per formula unit on average).", "In undoped crystals, on 33 energies (of 350 meV per formula unit on average), the differences from the RPA are 3% for r²SCAN+rVV10, 5% for r²SCAN, 9% for PBEsol, 6% for LDA and 4% for HSE06.", "A doped cell's stress-free phases are searched twice, the second time harder. So a lower form may remain.", "Another quasi-random arrangement of the dopants changed 36 energies between phases by 5% on average, and 27 meV per formula unit at most."], "energy_over_the_wurtzite_phase_meV_per_formula_unit": {"layered hexagonal (held flat)": {"r²SCAN+rVV10": 99.3, "r²SCAN": 110.6, "PBEsol": 110.5, "LDA": 111.2, "HSE06": 122.1, "methods_agree_on_the_sign": "yes"}, "rock salt": {"r²SCAN+rVV10": 124.0, "r²SCAN": 177.1, "PBEsol": 189.1, "LDA": 177.8, "HSE06": 231.3, "methods_agree_on_the_sign": "yes"}, "zinc blende": {"r²SCAN+rVV10": 19.3, "r²SCAN": 19.9, "PBEsol": 15.7, "LDA": 15.0, "HSE06": 25.1, "methods_agree_on_the_sign": "yes"}}, "lowest_of_these": {"r²SCAN+rVV10": "wurtzite", "r²SCAN": "wurtzite", "PBEsol": "wurtzite", "LDA": "wurtzite", "HSE06": "wurtzite"}, "changes": {"from": "ZnO, stress-free", "the layered hexagonal (held flat) phase's energy over the wurtzite phase's, in meV per formula unit": {"r²SCAN+rVV10": -8.3, "r²SCAN": -8.2, "PBEsol": -11.2, "LDA": -13.2, "HSE06": -9.1, "methods_agree_on_the_sign": "yes"}, "the rock salt phase's energy over the wurtzite phase's, in meV per formula unit": {"r²SCAN+rVV10": -27.7, "r²SCAN": -28.8, "PBEsol": -35.1, "LDA": -38.9, "HSE06": -32.1, "methods_agree_on_the_sign": "yes"}, "the zinc blende phase's energy over the wurtzite phase's, in meV per formula unit": {"r²SCAN+rVV10": 1.9, "r²SCAN": 1.9, "PBEsol": 1.7, "LDA": 1.8, "HSE06": 2.2, "methods_agree_on_the_sign": "too close to tell"}, "the wurtzite phase's gap, in eV": {"r²SCAN+rVV10": -0.05, "r²SCAN": -0.06, "PBEsol": -0.05, "LDA": -0.04, "HSE06": -0.11, "methods_agree_on_the_sign": "yes"}, "the wurtzite phase's last filled and first empty levels, in eV": {"HSE06": [0.19, 0.09]}}, "phases": {"wurtzite": {"search": "PET-MAD relaxed 123 starts, of which 115 kept this phase, and r²SCAN+rVV10 refined 6.", "r²SCAN+rVV10": {"a_A": 3.223, "c_A": 5.183, "c_over_a": 1.608, "mean_u": 0.38, "least_and_most_buckling_of_a_column_A": [0.5, 0.78], "volume_per_cation_site_A3": 23.32, "by_element": {"Zn": {"coordination": 3.9, "bond_A": 1.964, "bader_charge_e": 1.29}, "Si": {"coordination": 4.0, "bond_A": 1.653, "bader_charge_e": 3.3}, "O": {"coordination": 3.8, "bond_A": 1.943, "bader_charge_e": -1.31}}}, "r²SCAN": {"a_A": 3.234, "c_A": 5.2}, "PBEsol": {"a_A": 3.228, "c_A": 5.201}, "LDA": {"a_A": 3.186, "c_A": 5.141}, "gap_eV": {"r²SCAN+rVV10": 1.16, "r²SCAN": 1.2, "PBEsol": 0.67, "LDA": 0.77, "HSE06": 2.46}, "lowest_sites_found": [{"what": "cation vacancy", "bonded_sites": ["O", "O", "O", "O"], "nearest_dopant_A": 3.2}]}, "layered hexagonal (held flat)": {"r²SCAN+rVV10": {"a_A": 3.409, "c_A": 4.429, "c_over_a": 1.299, "mean_u": 0.5, "least_and_most_buckling_of_a_column_A": [0.0, 0.0], "volume_per_cation_site_A3": 22.29, "by_element": {"Zn": {"coordination": 4.4, "bond_A": 2.019, "bader_charge_e": 1.31}, "Si": {"coordination": 4.5, "bond_A": 1.725, "bader_charge_e": 3.29}, "O": {"coordination": 4.2, "bond_A": 2.001, "bader_charge_e": -1.33}}}, "r²SCAN": {"a_A": 3.416, "c_A": 4.454}, "PBEsol": {"a_A": 3.408, "c_A": 4.468}, "LDA": {"a_A": 3.368, "c_A": 4.407}, "gap_eV": {"r²SCAN+rVV10": 1.18, "r²SCAN": 1.23, "PBEsol": 0.7, "LDA": 0.8, "HSE06": 2.49}, "last_filled_and_first_empty_levels'_shifts_from_the_wurtzite_phase_eV": {"HSE06": [0.0, 0.03]}}, "rock salt": {"search": "PET-MAD relaxed 91 starts, of which 91 kept this phase, and r²SCAN+rVV10 refined 8.", "r²SCAN+rVV10": {"a_A": 4.246, "volume_per_cation_site_A3": 19.13, "by_element": {"Zn": {"coordination": 5.9, "bond_A": 2.121, "bader_charge_e": 1.34}, "Si": {"coordination": 6.0, "bond_A": 1.82, "bader_charge_e": 3.29}, "O": {"coordination": 5.7, "bond_A": 2.108, "bader_charge_e": -1.35}}}, "r²SCAN": {"a_A": 4.259}, "PBEsol": {"a_A": 4.257}, "LDA": {"a_A": 4.205}, "gap_eV": {"r²SCAN+rVV10": 1.61, "r²SCAN": 1.6, "PBEsol": 0.92, "LDA": 1.15, "HSE06": 2.83}, "last_filled_and_first_empty_levels'_shifts_from_the_wurtzite_phase_eV": {"HSE06": [-0.12, 0.25]}, "lowest_sites_found": [{"what": "cation vacancy", "bonded_sites": ["O", "O", "O", "O", "O", "O"], "nearest_dopant_A": 4.2}]}, "zinc blende": {"search": "PET-MAD relaxed 91 starts, of which 91 kept this phase, and r²SCAN+rVV10 refined 5.", "r²SCAN+rVV10": {"a_A": 4.532, "volume_per_cation_site_A3": 23.27, "by_element": {"Zn": {"coordination": 3.9, "bond_A": 1.963, "bader_charge_e": 1.28}, "Si": {"coordination": 4.0, "bond_A": 1.652, "bader_charge_e": 3.29}, "O": {"coordination": 3.8, "bond_A": 1.942, "bader_charge_e": -1.3}}}, "r²SCAN": {"a_A": 4.547}, "PBEsol": {"a_A": 4.542}, "LDA": {"a_A": 4.484}, "gap_eV": {"r²SCAN+rVV10": 1.01, "r²SCAN": 1.04, "PBEsol": 0.53, "LDA": 0.62, "HSE06": 2.28}, "last_filled_and_first_empty_levels'_shifts_from_the_wurtzite_phase_eV": {"HSE06": [0.07, -0.11]}, "lowest_sites_found": [{"what": "cation vacancy", "bonded_sites": ["O", "O", "O", "O"], "nearest_dopant_A": 3.2}]}}, "r²SCAN+rVV10_structure_of_the_wurtzite_phase": {"cell_A": [[9.67, 0.0, 0.0], [0.0, 11.166, 0.0], [0.0, 0.0, 10.366]], "fractional_positions": {"Zn": "0.9993 0.0001 0.9984; 0.1679 0.2490 0.0023; 0.9983 0.1674 0.2487; 0.1675 0.4177 0.2505; 0.9862 0.0060 0.5026; 0.1653 0.2486 0.5023; 0.9985 0.1685 0.7516; 0.1678 0.4155 0.7523; 0.0005 0.5002 0.0011; 0.1663 0.7514 0.0030; 0.9973 0.6676 0.2516; 0.1639 0.9190 0.2512; 0.0029 0.4976 0.5005; 0.1662 0.7501 0.4997; 0.0012 0.6661 0.7501; 0.1631 0.9156 0.7495; 0.3343 0.9985 0.0023; 0.5010 0.2492 0.0000; 0.3348 0.1647 0.2481; 0.5002 0.4148 0.2517; 0.5095 0.2450 0.5013; 0.3354 0.1674 0.7503; 0.5005 0.4166 0.7503; 0.3340 0.5003 0.0014; 0.5003 0.7520 0.0024; 0.3342 0.6678 0.2507; 0.5035 0.9206 0.2543; 0.3340 0.5015 0.5020; 0.5001 0.7530 0.5002; 0.3332 0.6666 0.7531; 0.5080 0.9157 0.7446; 0.6669 0.0000 0.9910; 0.8326 0.2513 0.9981; 0.6691 0.1632 0.2512; 0.8332 0.4160 0.2510; 0.8296 0.2484 0.4982; 0.6692 0.1652 0.7445; 0.8334 0.4187 0.7490; 0.6663 0.5002 0.0008; 0.8334 0.7497 0.9974; 0.6672 0.6670 0.2496; 0.8307 0.9170 0.2493; 0.6650 0.4988 0.4981; 0.8330 0.7493 0.5004; 0.6662 0.6669 0.7496; 0.8309 0.9172 0.7441", "Si": "0.3313 0.9972 0.4997", "O": "0.0018 0.0014 0.1882; 0.1697 0.2493 0.1935; 0.0022 0.1687 0.4389; 0.1711 0.4122 0.4410; 0.0023 0.0022 0.6906; 0.1691 0.2480 0.6904; 0.0014 0.1677 0.9408; 0.1677 0.4154 0.9422; 0.0010 0.5002 0.1911; 0.1661 0.7529 0.1944; 0.0048 0.6638 0.4413; 0.1862 0.9313 0.4512; 0.0030 0.4993 0.6907; 0.1682 0.7514 0.6889; 0.0025 0.6667 0.9401; 0.1686 0.9175 0.9370; 0.3325 0.9989 0.1915; 0.4980 0.2483 0.1905; 0.3322 0.1389 0.4492; 0.4960 0.4132 0.4418; 0.3319 0.9993 0.6608; 0.4983 0.2499 0.6894; 0.3334 0.1640 0.9378; 0.4995 0.4163 0.9405; 0.3344 0.5011 0.1915; 0.5003 0.7536 0.1935; 0.3327 0.6678 0.4408; 0.4604 0.9209 0.4437; 0.3330 0.5005 0.6921; 0.4979 0.7496 0.6892; 0.3328 0.6676 0.9430; 0.4961 0.9162 0.9356; 0.6654 0.9985 0.1835; 0.8343 0.2510 0.1873; 0.6682 0.1747 0.4331; 0.8347 0.4191 0.4406; 0.6674 0.0011 0.7028; 0.8354 0.2528 0.6892; 0.6667 0.1690 0.9386; 0.8336 0.4189 0.9393; 0.6657 0.4995 0.1912; 0.8326 0.7481 0.1864; 0.6633 0.6678 0.4404; 0.8604 0.9021 0.4287; 0.6657 0.5004 0.6888; 0.8345 0.7477 0.6908; 0.6646 0.6668 0.9398; 0.8359 0.9156 0.9382"}}, "run_times": ["one phase's search with PET-MAD, and its r²SCAN+rVV10 relaxations in our DFT code, 6 runs (95 atoms): 280 to 660 s each on 8 vCPUs (AMD EPYC 9755, Intel Xeon).", "one route's r²SCAN+rVV10 relaxations and elastic bands in our DFT code, with starts and steps from PET-MAD (95 atoms): 692 s on 8 vCPUs (AMD EPYC 9755).", "r²SCAN+rVV10 single points in our DFT code, with a search for lower electronic states and Bader charges (95 atoms): 765 s on 8 vCPUs (AMD EPYC 9755).", "the phases, bands and saddle relaxed again in r²SCAN, in our DFT code, with steps from PET-MAD (95 atoms): 708 s on 8 vCPUs (AMD EPYC 9755).", "r²SCAN single points in our DFT code, with a search for lower electronic states (95 atoms): 179 s on 8 vCPUs (AMD EPYC 9755).", "the phases, bands and saddle relaxed again in PBEsol, in our DFT code, with steps from PET-MAD (95 atoms): 472 s on 8 vCPUs (AMD EPYC 9755).", "PBEsol single points in our DFT code, with a search for lower electronic states (95 atoms): 291 s on 8 vCPUs (AMD EPYC 9755).", "the phases, bands and saddle relaxed again in LDA, in our DFT code, with steps from PET-MAD (95 atoms): 463 s on 8 vCPUs (AMD EPYC 9755).", "LDA single points in our DFT code, with a search for lower electronic states (95 atoms): 180 s on 8 vCPUs (AMD EPYC 9755).", "HSE06 single points in our DFT code, with a search for lower electronic states (95 atoms): 40 s on one H100."]}